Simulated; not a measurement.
{"reaction": "[Ba(C₂H₄NO₂)(H₂O)₈]⁺ ⇌ [Ba(C₂H₄NO₂)(OH)(H₂O)₆] + H₂O + H⁺", "what": "Loss of a proton from Ba(II) with 1 × glycinate, at a net charge of +1", "ligand": {"name": "glycinate", "as_a_neutral_molecule": "C₂H₅NO₂", "SMILES_without_its_movable_protons,_and_with_its_donors_numbered": "[NH2:1]CC([O-:2])=[O:3]"}, "about": "An equilibrium in water at 25 °C and infinite dilution, of the sort that decides what wet etches, cleans and polishes dissolve and keep in solution. A complex here has one central atom, and is given in its lowest form found, with whatever number of bound waters that has. Ions and ligands are crossed to fill series, so many of these species would really precipitate, polymerise or react further, or form too slowly to be seen, and none of that is considered.", "series": ["Loss of a proton from M(II) with 1 × glycinate, at a net charge of +1", "Loss of a proton from Ba(II) with 1 × L, at a net charge of +1", "Loss of a proton from Ba(II) with n × glycinate, at a net charge of +2 − n", "Loss of a proton from Ba(II) with 1 × glycinate, at a net charge of q"], "method": {"solvent": "There are two models of the water, both inside a continuum. The fuller one gives each solute 12 explicit outer waters, beyond any that are bound to its centre. The other has no outer waters. The continuum has no hydrogen bonds, and hydrates small or highly charged ions too weakly, so without outer waters a reaction that neutralises charge is often too favourable by many powers of ten.", "structures": "The learned potential OrbMol-v2, with a cheap continuum and corrections from DFT, searched the number of bound waters, the donors, the protons' places, the shape and the conformation. The lowest forms were then relaxed in B3LYP-D4 by PySCF, in C-PCM water with SMD's radii, with def2-SVP on H to F, def2-TZVP on heavier atoms (less the main groups' f functions), and diffuse functions on N, chalcogens and halogens. They were ranked by their free energy in ωB97M-V, the main method, less 8 kJ/mol for each bound water, which is our estimate of its gain from outer waters. The lowest was given outer waters, as were any close second and any likely form with one or two more bound waters, which may last only among outer ones. The lowest of those was then taken, by that method and the potential's vibrations, or by DFT's own where those were in doubt. It's used in every method. The model with no outer waters uses the form from which that cluster was begun, which needn't be its own lowest. Except under its clusters, a species is described below as it is with no outer waters.", "outer_waters": "The learned potential searched about 250 arrangements of the outer waters on that form, and B3LYP-D4 relaxed the whole of the likeliest cluster in which the solute keeps its protons and ligands. Its vibrations are from one-sided differences of DFT's forces, less the potential's estimate of their anharmonic error. A solute X has the chemical potential of X(H₂O)₁₂, less that of (H₂O)₁₂ at a twelfth of the liquid's concentration. One minimum so stands for the liquid's many arrangements. Bound waters may come off as it relaxes, which leaves more than 12 outer ones, and those further ones are subtracted at water's own chemical potential. The solute's conformation isn't searched again among the waters, so it may keep an inner hydrogen bond that they would really open. A free ligand, or an ion with only water's ligands, usually has the mean of two or three independent searches. Any CCSD(T) value with outer waters is ωB97M-V's, plus what CCSD(T) changes in the reaction without them, in which each proton is for this counted as H₃O⁺ less H₂O. There is none if a species has another form among the waters.", "free_energies": "All methods share the terms for nuclear motion: a rigid rotor with B3LYP-D4's unscaled harmonic vibrations, from differences of its forces, with Grimme's free-rotor entropy for modes under about 100 cm⁻¹. Small imaginary wavenumbers, which waters' nearly free turns often give, count as real. The terms include the spin's multiplicity and the symmetry number, which for a complex and its clusters is that of its donors on the nearest ideal polyhedron, halved if it's chiral and its ligand isn't. A linear complex has the whole molecule's, if that is larger. Other forms, conformers and orbital degeneracy aren't counted. Solutes are at 1 mol/L, and water is the pure liquid.", "energies": "Final energies are single points by PySCF, in the def2-TZVPD basis with density fitting, in SMD's continuum of water at 25 °C, with SMD18's radii for Br and I and at least 2 Å for each metal. Elements past Kr have def2's scalar-relativistic core potentials, and there is no other relativity, no spin–orbit coupling and no counterpoise correction. The second continuum is C-PCM, with 1.2 times the van der Waals radii (1.32 Å for H, and at least 2.4 Å for metals) and no surface tensions. The values in a vacuum are on the same structures. There most ions with two or more negative charges don't bind their last electrons, which only the basis holds in. Ba's radius in SMD is set to 2.68 Å, from Mantina and colleagues (doi:10.1021/jp8111556), in place of PySCF's default of 2.49 Å.", "water": "With outer waters, a water molecule's chemical potential is the step from (H₂O)₁₂ to (H₂O)₁₃, by the means of about 16 searches of each. Without them, it's that of one molecule in the continuum, at 55.34 mol/L.", "protons": "With outer waters, the proton's chemical potential is calculated, as the step from (H₂O)₁₂ to H⁺(H₂O)₁₂. Without them it isn't calculated: its hydration free energy is −1112.5 kJ/mol, which Tissandier and colleagues derived from measurements (as given by Kelly, Cramer and Truhlar, J. Phys. Chem. B 111, 408).", "properties": "Charges, spins and Wiberg's bond orders are of ωB97M-V's orbitals in SMD, in intrinsic atomic orbitals that are built on the free atoms' Hartree–Fock orbitals. The frontier levels are that calculation's too, where the lowest empty one is often a diffuse state, and the dipole is about the centre of mass.", "tests": "Of 464 species that were searched again with twice the starts, 13 came out over 14 kJ/mol lower with outer waters, which is 2.5 powers of ten in a constant, and 13 as much higher. The largest fall was 25 kJ/mol. Of 925 searches of outer waters on ions that had several, 1 ended over 25 kJ/mol above their middle one, or the lower of two. Such a stray is left out, but wouldn't be noticed in a complex with a ligand, which nearly always has only one. In 189 reactions with no outer waters, ωB97M-V/def2-QZVPPD was 2.9 kJ/mol from the main method on average (4.2% of their free energies' mean size). In 189 reactions with no outer waters, ωB97M-V by Psi4 was 0.9 kJ/mol from the main method on average (1.3% of their free energies' mean size).", "runs": "The runs below include those on rival forms, whose warnings needn't apply to the forms that are used."}, "results": [{"model": "with 12 outer waters", "equation": "[Ba(C₂H₄NO₂)(H₂O)₈]⁺ ⇌ [Ba(C₂H₄NO₂)(OH)(H₂O)₆] + H₂O + H⁺", "known_error": "Against 183 pKa values of complexes and oxoacids that were measured, or follow from measured constants, ωB97M-V's values with 12 outer waters were 1.6 powers of ten off on average (26% of their mean size), with a mean error of −0.3. The other methods' average misses were: PBE0-D3(BJ) 2.2, r²SCAN-D4 2.6, CCSD(T) 2.1 (on 81). Between like-charged cases that differ only in the ion or the ligand, the 1548 changes were off by 55% of their measured mean size, and 90% of the 1221 of a power of ten or more had the right sign. Within one oxidation state, the 563 changes were off by 80% of their measured mean size, and 85% of the 362 of a power of ten or more had the right sign. The check of ωB97M-V, whose marks were 2 powers of ten, 50% and 85%, was missed. For the 50 with this case's charges, the mean error was −0.1, with a standard deviation of 2.5. For the 4 with this ion, the mean error was −0.5. Too few have this ligand to give an error for those.", "scatter": "Independent searches of one solute's outer waters scatter by about 6 kJ/mol, which here is a standard deviation of about 1.4 in the value.", "pKa": {"ωB97M-V": 15.8, "PBE0-D3(BJ)": 13.1, "r²SCAN-D4": 12.8}, "agreement": "The 3 methods agree in sign, and span 3.0, or 19% of ωB97M-V's value. They share the structures and the model of the water, whose errors aren't in that spread."}, {"model": "with no outer waters", "equation": "[Ba(C₂H₄NO₂)(H₂O)₈]⁺ ⇌ [Ba(C₂H₄NO₂)(OH)(H₂O)₆] + H₂O + H⁺", "known_error": "Against 184 pKa values of complexes and oxoacids that were measured, or follow from measured constants, ωB97M-V's values with no outer waters were 3.7 powers of ten off on average (61% of their mean size), with a mean error of −1.6. The other methods' average misses were: PBE0-D3(BJ) 3.7, r²SCAN-D4 3.6, LC-ωPBE-D3(BJ) 3.8, CCSD(T) 4.3 (on 98). Between like-charged cases that differ only in the ion or the ligand, the 1583 changes were off by 91% of their measured mean size, and 87% of the 1256 of a power of ten or more had the right sign. Within one oxidation state, the 564 changes were off by 118% of their measured mean size, and 85% of the 363 of a power of ten or more had the right sign. The check of ωB97M-V, whose marks were 2 powers of ten, 50% and 85%, was missed. For the 50 with this case's charges, the mean error was −2.6, with a standard deviation of 3.1. For the 4 with this ion, the mean error was −2.1. Too few have this ligand to give an error for those.", "pKa": {"ωB97M-V": 16.4, "PBE0-D3(BJ)": 18.2, "r²SCAN-D4": 17.3, "LC-ωPBE-D3(BJ)": 18.7}, "agreement": "The 4 methods agree in sign, and span 2.3, or 14% of ωB97M-V's value. They share the structures and the model of the water, whose errors aren't in that spread.", "in_another_continuum": {"ωB97M-V in C-PCM": 17.4}}], "free_energy's_parts_kJ_per_mol": {"ωB97M-V energy in a vacuum": 1163.9, "ωB97M-V SMD solvation": 111.1, "the protons' cited hydration": -1112.5, "B3LYP-D4 nuclear motion, with spin and symmetry": -68.6, "total with no outer waters": 93.8, "ωB97M-V change to the model with outer waters": -3.9, "total with 12 outer waters": 89.9}, "species": [{"species": "[Ba(C₂H₄NO₂)(H₂O)₈]⁺", "spin": "singlet", "coordination_number": 9, "shape": "capped square antiprismatic", "bonds_to_the_centre": [{"donor": "carboxyl O of C₂H₄NO₂", "B3LYP-D4_lengths_Å": [2.796], "ωB97M-V_bond_orders": [0.05]}, {"donor": "H₂O", "B3LYP-D4_lengths_Å": [2.819, 2.823, 2.83, 2.837, 2.881, 2.904, 2.906, 2.929], "ωB97M-V_bond_orders": [0.04, 0.04, 0.04, 0.04, 0.04, 0.03, 0.04, 0.04]}], "ωB97M-V_charges_e": {"Ba": 1.82, "C₂H₄NO₂": -0.73, "H₂O, on average": -0.01}, "most_positive_proton": {"on": "O", "ωB97M-V_charge_e": 0.422, "B3LYP-D4_bond_length_Å": 0.97}, "ωB97M-V_levels_eV": {"highest filled": -9.744, "lowest empty": 0.272}, "ωB97M-V_dipole_D": 16.18, "ωB97M-V_SMD_solvation_energy_kJ_per_mol": -352.5, "B3LYP-D4_zero_point_energy_kJ_per_mol": 672.7, "symmetry_number": 1, "searched": {"relaxations by the learned potential": 176, "constitutions ranked by DFT": 32, "forms that DFT began to relax": 9}, "other_forms": [{"form": "[Ba(C₂H₄NO₂)(H₂O)₇]⁺", "spin": "singlet", "shape": "dodecahedral", "donors": {"carboxyl O of C₂H₄NO₂": 1, "H₂O": 7}, "free_energy_above_it_with_no_outer_waters_kJ_per_mol": {"ωB97M-V": 0.1, "PBE0-D3(BJ)": -2.7, "r²SCAN-D4": 4.0, "LC-ωPBE-D3(BJ)": -6.4}}, {"form": "[Ba(C₂H₄NO₂)(H₂O)₆]⁺", "spin": "singlet", "shape": "capped trigonal prismatic", "donors": {"carboxyl O of C₂H₄NO₂": 1, "H₂O": 6}, "free_energy_above_it_with_no_outer_waters_kJ_per_mol": {"ωB97M-V": -6.0, "PBE0-D3(BJ)": -10.6, "r²SCAN-D4": -1.8, "LC-ωPBE-D3(BJ)": -14.4}}], "B3LYP-D4_harmonic_wavenumbers_cm⁻¹": "22 31 39 43 49 52 55 57 65 69 71 78 90 94 98 110 113 115 119 122 123 128 130 134 136 147 154 156 167 176 182 189 200 200 209 219 234 240 261 279 297 298 304 322 325 358 361 416 462 510 519 602 630 667 688 820 888 910 1016 1045 1092 1164 1294 1360 1417 1470 1557 1572 1573 1574 1578 1578 1584 1597 1602 1622 2820 3012 3103 3306 3490 3514 3564 3668 3769 3770 3770 3772 3818 3821 3822 3824 3848 3848 3850 3851", "B3LYP-D4_atoms_Å": "Ba 0.000 0.000 0.000; N -3.632 -1.156 -2.623; C -4.077 -1.649 -1.319; C -3.392 -0.936 -0.155; O -2.767 0.135 -0.378; O -3.476 -1.486 0.985; H -4.059 -1.711 -3.367; H -3.946 -0.193 -2.766; H -5.168 -1.552 -1.162; H -3.842 -2.722 -1.240; O -0.837 -2.711 0.504; O 1.985 -1.772 -0.964; O 1.664 -0.483 2.229; O -0.460 2.596 1.000; O -1.564 -0.170 2.443; O -0.150 1.564 -2.442; O -0.922 -1.042 -2.577; O 2.412 1.458 -0.323; H -0.348 -3.230 1.160; H -1.747 -2.657 0.852; H 2.789 -1.461 -1.408; H 1.769 -2.610 -1.401; H 2.529 -0.919 2.177; H 1.300 -0.755 3.085; H -0.983 2.760 1.799; H 0.171 3.331 0.957; H -2.338 -0.653 2.051; H -1.242 -0.743 3.155; H -0.395 0.711 -2.866; H 0.630 1.880 -2.921; H -1.931 -1.129 -2.660; H -0.541 -1.765 -3.096; H 2.757 1.725 -1.189; H 3.201 1.284 0.214", "forms_compared_with_outer_waters": {"about": "Each is from its own search, and as DFT left it. Their free energies are by ωB97M-V and the learned potential's vibrations, and are unsure by about 10 kJ/mol. ", "forms": [{"form": "[Ba(C₂H₄NO₂)(H₂O)₈]⁺", "spin": "singlet", "shape": "capped square antiprismatic", "donors": {"carboxyl O of C₂H₄NO₂": 1, "H₂O": 8}, "free_energy_kJ_per_mol": 0}, {"form": "[Ba(C₂H₄NO₂)(H₂O)₆]⁺", "spin": "singlet", "shape": "capped trigonal prismatic", "donors": {"carboxyl O of C₂H₄NO₂": 1, "H₂O": 6}, "free_energy_kJ_per_mol": 38}]}, "its_clusters_with_outer_waters": [{"hydrogen_bonds_given_to_the_outer_waters": 13, "hydrogen_bonds_taken_from_them": 8, "ωB97M-V_charge_on_them_e": 0.18, "B3LYP-D4_bonds_to_the_centre_Å": {"carboxyl O of C₂H₄NO₂": [2.79], "H₂O": [2.867, 2.871, 2.902, 2.91, 2.938, 2.948, 2.951, 2.953]}, "ωB97M-V_chemical_potential_less_that_with_no_outer_waters_kJ_per_mol": 1.8}], "the_first_cluster's_B3LYP-D4_atoms_Å": "Ba 0.000 0.000 0.000; N -3.863 -1.479 -1.866; C -4.166 -1.741 -0.459; C -3.399 -0.828 0.492; O -2.784 0.168 0.032; O -3.410 -1.143 1.725; H -4.375 -2.138 -2.455; H -4.184 -0.546 -2.131; H -5.239 -1.633 -0.210; H -3.893 -2.779 -0.218; O -0.839 -2.599 1.118; O 1.762 -2.069 -1.040; O 2.036 -0.341 2.040; O 0.450 2.680 1.116; O -1.196 0.140 2.691; O -0.585 1.698 -2.240; O -1.144 -1.527 -2.140; O 2.404 1.360 -1.044; H -0.175 -2.986 1.738; H -1.618 -2.401 1.666; H 2.240 -1.651 -1.793; H 1.255 -2.818 -1.430; H 2.576 -1.131 1.810; H 1.607 -0.573 2.894; H -0.064 2.788 1.954; H 1.393 2.638 1.384; H -2.059 -0.305 2.502; H -0.698 -0.439 3.308; H -0.355 1.141 -3.018; H 0.039 2.453 -2.300; H -2.154 -1.547 -2.099; H -0.839 -2.456 -2.199; H 2.136 2.208 -1.468; H 2.915 1.623 -0.250; O 0.214 -0.228 -4.131; H 1.145 -0.319 -3.840; H -0.300 -0.792 -3.503; O -1.610 -4.865 -0.231; H -1.379 -4.065 0.304; H -1.381 -5.620 0.332; O 0.131 -4.026 -2.109; H -0.467 -4.506 -1.481; H 0.288 -4.619 -2.858; O -1.177 2.751 3.316; H -0.750 2.886 4.175; H -1.254 1.766 3.211; O -4.073 -3.650 2.582; H -3.868 -2.736 2.263; H -3.991 -3.597 3.545; O 2.820 -0.457 -2.996; H 3.697 -0.490 -3.406; H 2.850 0.271 -2.325; O 3.126 -2.713 1.167; H 2.725 -2.558 0.269; H 4.036 -3.011 1.025; O 0.586 -1.360 4.188; H 0.802 -1.359 5.132; H 0.764 -2.272 3.858; O 1.113 -3.617 2.751; H 1.127 -4.560 2.974; H 1.930 -3.438 2.221; O 3.149 2.059 1.559; H 3.882 2.373 2.108; H 2.890 1.168 1.905; O 0.323 5.070 -0.194; H 0.344 4.241 0.352; H 0.885 5.701 0.279; O 1.406 3.649 -2.215; H 1.081 4.313 -1.554; H 1.739 4.148 -2.975"}, {"species": "[Ba(C₂H₄NO₂)(OH)(H₂O)₆]", "spin": "singlet", "coordination_number": 8, "shape": "distorted dodecahedral", "bonds_to_the_centre": [{"donor": "carboxyl O of C₂H₄NO₂", "B3LYP-D4_lengths_Å": [2.784], "ωB97M-V_bond_orders": [0.05]}, {"donor": "OH", "B3LYP-D4_lengths_Å": [2.636], "ωB97M-V_bond_orders": [0.06]}, {"donor": "H₂O", "B3LYP-D4_lengths_Å": [2.778, 2.817, 2.864, 2.877, 2.992, 2.996], "ωB97M-V_bond_orders": [0.05, 0.04, 0.04, 0.03, "under 0.03", "under 0.03"]}], "ωB97M-V_charges_e": {"Ba": 1.83, "C₂H₄NO₂": -0.74, "H₂O, on average": -0.04, "OH": -0.82}, "most_positive_proton": {"on": "O", "ωB97M-V_charge_e": 0.423, "B3LYP-D4_bond_length_Å": 0.97}, "ωB97M-V_levels_eV": {"highest filled": -9.721, "lowest empty": 0.374}, "ωB97M-V_dipole_D": 17.16, "ωB97M-V_SMD_solvation_energy_kJ_per_mol": -210.6, "B3LYP-D4_zero_point_energy_kJ_per_mol": 581.9, "symmetry_number": 0.5, "searched": {"relaxations by the learned potential": 176, "constitutions ranked by DFT": 32, "forms that DFT began to relax": 9}, "B3LYP-D4_harmonic_wavenumbers_cm⁻¹": "15 22 31 40 46 51 55 63 66 80 84 99 105 120 124 131 136 142 149 165 175 182 191 196 204 215 216 224 241 250 256 283 289 310 314 322 323 364 368 457 509 532 543 550 605 621 683 813 881 908 987 1041 1083 1091 1165 1295 1360 1416 1470 1562 1569 1573 1582 1586 1592 1599 1623 2694 2885 3012 3100 3324 3489 3563 3649 3670 3767 3817 3821 3821 3825 3827 3828 3845", "B3LYP-D4_atoms_Å": "Ba 0.000 0.000 0.000; N -2.980 -1.653 2.968; C -1.763 -1.714 3.780; C -0.717 -0.686 3.356; O -1.052 0.239 2.567; O 0.458 -0.841 3.810; H -3.476 -0.776 3.137; H -3.617 -2.402 3.247; H -1.948 -1.562 4.861; H -1.310 -2.712 3.676; O 1.300 2.019 -1.785; O -0.477 -1.341 -2.431; O -1.065 2.262 -0.836; O 1.940 0.627 2.012; O 1.066 -2.420 1.407; O 2.486 -1.255 -0.723; O -2.248 -1.597 0.338; H 0.352 2.301 -1.525; H 1.281 1.871 -2.742; H 0.144 -1.298 -3.175; H -1.354 -1.375 -2.844; H -1.392 3.118 -0.532; H 1.529 0.146 2.776; H 2.837 0.270 1.935; H 0.602 -3.271 1.381; H 1.079 -2.168 2.350; H 2.657 -1.712 -1.560; H 2.356 -1.963 -0.062; H -2.456 -2.440 -0.088; H -2.571 -1.677 1.295", "its_clusters_with_outer_waters": [{"hydrogen_bonds_given_to_the_outer_waters": 9, "hydrogen_bonds_taken_from_them": 9, "ωB97M-V_charge_on_them_e": -0.17, "B3LYP-D4_bonds_to_the_centre_Å": {"carboxyl O of C₂H₄NO₂": [2.77], "OH": [2.731], "H₂O": [2.812, 2.864, 2.869, 2.884, 2.916, 3.141]}, "ωB97M-V_chemical_potential_less_that_with_no_outer_waters_kJ_per_mol": -18.1}], "the_first_cluster's_B3LYP-D4_atoms_Å": "Ba 0.000 0.000 0.000; N -3.562 -0.717 2.686; C -2.608 -1.254 3.658; C -1.160 -0.900 3.327; O -0.924 0.114 2.609; O -0.262 -1.660 3.789; H -3.635 0.299 2.774; H -4.493 -1.091 2.878; H -2.792 -0.902 4.692; H -2.691 -2.350 3.677; O 1.297 1.520 -2.423; O -0.488 -1.851 -2.131; O -1.195 1.870 -1.593; O 1.987 1.214 1.576; O 0.314 -2.658 1.157; O 2.540 -0.999 -0.883; O -2.625 -1.179 0.190; H 0.349 1.774 -2.225; H 1.257 1.067 -3.291; H 0.351 -2.049 -2.603; H -0.993 -1.253 -2.738; H -1.262 2.799 -1.854; H 2.175 0.531 2.265; H 2.819 1.283 1.052; H -0.341 -3.241 0.712; H 0.068 -2.616 2.101; H 2.475 -1.390 -1.781; H 2.851 -1.712 -0.283; H -2.505 -2.142 0.072; H -3.002 -1.048 1.126; O 3.353 3.173 -1.889; H 2.575 2.624 -2.173; H 3.884 3.297 -2.690; O -4.399 -0.175 -3.853; H -4.595 -0.250 -2.886; H -4.629 -1.040 -4.226; O 3.003 -2.736 1.205; H 3.450 -3.595 1.250; H 2.033 -2.929 1.172; O -2.494 2.405 2.353; H -1.944 1.601 2.482; H -2.878 2.296 1.451; O -1.667 0.147 -3.564; H -2.630 0.041 -3.741; H -1.575 0.865 -2.861; O -3.484 2.179 -0.226; H -4.060 1.425 -0.466; H -2.643 2.023 -0.746; O 4.165 1.141 -0.164; H 3.979 1.886 -0.782; H 3.681 0.375 -0.549; O -4.740 -0.210 -1.147; H -5.543 -0.593 -0.762; H -3.978 -0.663 -0.691; O 1.962 -1.957 -3.435; H 1.642 -1.274 -4.073; H 2.318 -2.685 -3.964; O 2.348 -0.894 3.326; H 2.686 -1.563 2.697; H 1.409 -1.162 3.496; O 0.752 0.074 -4.785; H -0.203 0.094 -4.524; H 0.801 0.419 -5.689; O -1.587 -3.726 -0.519; H -1.825 -4.594 -0.876; H -1.221 -3.196 -1.271"}], "run_times": ["a search by a learned potential (OrbMol-v2, with a cheap continuum), with single points and forces by B3LYP-D4 in C-PCM water in PySCF, 2 runs (36 to 37 atoms): 1,501 to 2,392 s each on 8 vCPUs (AMD EPYC).", "relaxation of the likeliest forms by B3LYP-D4 in C-PCM water, in PySCF, 2 runs (36 to 37 atoms): 2,242 to 2,646 s each on 16 vCPUs (AMD EPYC).", "a search by a learned potential (OrbMol-v2, with a cheap continuum), with single points by B3LYP-D4 in C-PCM water in PySCF (3 atoms): 18 s on 8 vCPUs (AMD EPYC).", "relaxation of the likeliest forms by B3LYP-D4 in C-PCM water, in PySCF (3 atoms): 17 s on 4 vCPUs (AMD EPYC).", "vibrations by B3LYP-D4 in C-PCM water, in PySCF (3 atoms): 5 s on 4 vCPUs (AMD EPYC).", "def2-TZVPD single points in PySCF, in four functionals in SMD water, and in ωB97M-V also in C-PCM and a vacuum, 2 runs (3 to 28 atoms): 11 to 1,467 s each on 4 vCPUs (AMD EPYC).", "def2-TZVPD single points in PySCF, in four functionals in SMD water, and in ωB97M-V also in C-PCM and a vacuum, 5 runs (30 to 34 atoms): 590 to 1,335 s each on 8 vCPUs (AMD EPYC).", "vibrations by B3LYP-D4 in C-PCM water, in PySCF (34 atoms): 1,221 s on 32 vCPUs (AMD EPYC).", "vibrations by B3LYP-D4 in C-PCM water, in PySCF, 3 runs (28 to 31 atoms): 1,174 to 1,702 s each on 16 vCPUs (AMD EPYC).", "a search of outer waters by a learned potential (OrbMol-v2, with a cheap continuum), 4 runs (64 to 70 atoms): 1,156 to 1,967 s each on 32 vCPUs (AMD EPYC).", "relaxation with outer waters by B3LYP-D4 in C-PCM water, in PySCF, 4 runs (64 to 70 atoms): 1,048 to 1,828 s each on 32 vCPUs (AMD EPYC, Intel Xeon).", "def2-TZVPD single points in PySCF, in three functionals in SMD water, 4 runs (64 to 70 atoms): 1,083 to 1,865 s each on 32 vCPUs (AMD EPYC).", "vibrations with outer waters by B3LYP-D4 in C-PCM water, in PySCF, 9 runs (66 to 70 atoms): 2,319 to 7,762 s each on 32 vCPUs (AMD EPYC, Intel Xeon).", "a search for forms with more bound waters by a learned potential (OrbMol-v2, with a cheap continuum), with single points by B3LYP-D4 in C-PCM water in PySCF (33 atoms): 161 s on 8 vCPUs (AMD EPYC)."]}